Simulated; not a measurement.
{"formula": "Y3Co4", "space_group": "Immm", "property": "electric field gradients and quadrupole couplings", "method": {"name": "r²SCAN", "program": "dft", "known_error": "In our tests on 74 crystals, none a known magnet or with a U, 83 quadrupole couplings lay typically 10% from the measured ones, but small ones can be far off, and in four salts with nearly degenerate d orbitals Fe's Mössbauer splittings were mostly 1.6 to 3 times too large."}, "notes": ["The gradients are for atoms at rest. Vzz is the tensor's principal value of largest size. A coupling is the size of eQVzz/h, for the isotope's tabulated quadrupole moment Q (Stone, IAEA, INDC(NDS)-0833, 2021). A site's number counts its element's sites in the structure's order.", "The gradients are those of the magnetic state, whose order, uneven filling of the orbitals or slight distortion can give a site a gradient or an asymmetry that the structure's symmetry forbids. Where it makes a site's atoms differ, the largest is given. An NQR line leaves out the hyperfine field of that order, which would split it.", "The remaining notes are on the crystal's structure and ground state.", "r²SCAN puts the magnetic metals Cr, Fe and Co too low in energy beside many of their compounds, so one that has been made can seem unstable, most of all where that element is among its competing phases.", "r²SCAN can give a metal moments that are too large, or that the real one lacks, and can choose the wrong order."], "caution": "Some of these results are doubtful; see the notes after them.", "structure": {"cell": {"a": 3.91, "b": 4.113, "c": 16.833}, "sites": [["Y", "2a", 0, 0, 0], ["Y", "4j", 0.5, 0, 0.1864], ["Co", "4i", 0, 0, 0.4327], ["Co", "4j", 0.5, 0, 0.3679]], "relaxed_in": "r²SCAN", "starting_structure": "a calculated one from the Alexandria database"}, "values": {"sites": {"Y1": {"Vzz_1e21_V_per_m2": -3.91, "asymmetry": 0.05}, "Y2": {"Vzz_1e21_V_per_m2": -2.73, "asymmetry": 0.06}, "Co1": {"Vzz_1e21_V_per_m2": 3.76, "asymmetry": 0.19, "Vzz_axis": "along b", "isotope": "59Co", "quadrupole_coupling_size_MHz": 38.1, "highest_NQR_line_MHz": 8.14}, "Co2": {"Vzz_1e21_V_per_m2": -3.82, "asymmetry": 0.46, "Vzz_axis": "along c", "isotope": "59Co", "quadrupole_coupling_size_MHz": 38.8, "highest_NQR_line_MHz": 8.13}}}, "ground_state": {"method": "r²SCAN", "program": "dft", "energy_above_hull_meV_per_atom": 22, "magnetic_order": "antiferromagnetic"}, "notes_on_the_results": {"notes": ["By Löwdin's projections, Co1's d orbitals hold 7.85 electrons, and dxy + dx²−y² − (dxz + dyz)/2 − dz² is −0.01, with z along the axis of Vzz; Co2's d orbitals hold 7.86 electrons, and dxy + dx²−y² − (dxz + dyz)/2 − dz² is −0.17, with z along the axis of Vzz. These counts move charge from anions to cations, so they compare only between sites with like neighbours, and to about 0.03 electron. A positive imbalance makes Vzz more positive, but uneven p orbitals, which aren't counted, often outweigh it.", "At Y1 and Y2, a coarser mesh of k-points may change the gradient by up to a quarter, or by 0.04 × 10²¹ V/m² where it is small.", "The remaining notes are on the crystal's structure and ground state.", "In its magnetic order, a distortion strains the crystal by up to 0.2% and shifts atoms by up to 0.03 Å, which is averaged out in the structure that is given."]}, "run_times": {"this_property": ["r²SCAN single point with electric field gradients, 2 runs (14 atoms, spin-polarised): 89 s (405 k-points) and 3.1 min (756 k-points) on 16 vCPUs (AMD EPYC).", "r²SCAN single point (14 atoms, 405 k-points, spin-polarised): 1.8 min on 16 vCPUs (AMD EPYC).", "Together these used 1.7 vCPU-hours."]}}